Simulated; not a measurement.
{"formula": "HfW2O8", "space_group": "P-3m1", "property": "electric field gradients and quadrupole couplings", "method": {"name": "r²SCAN+rVV10", "program": "dft", "known_error": "In our tests on 74 crystals, 83 quadrupole couplings of various elements lay typically 10% from the measured ones, and within 25% four times in five, though small ones can be far off."}, "notes": ["The gradients are for atoms at rest. Vzz is the tensor's principal value of largest size. A coupling is the size of eQVzz/h, for the isotope's tabulated quadrupole moment Q (Stone, IAEA, INDC(NDS)-0833, 2021). A site's number counts its element's sites in the structure's order.", "Spin–orbit coupling is left out, which can move the gradients at and beside Hf and W. In our tests it moved some heavy elements' by next to nothing, and Bi's in Bi₂Se₃ by over half.", "We haven't compared a gradient at W with measurement, so the known error doesn't cover it.", "The remaining notes are on the crystal's structure and ground state.", "In a wide-gap oxide of Ti, V, Nb, Ta, Mo or W, the gap in r²SCAN+rVV10 is typically 0 to 15% below the measured edge of absorption, by our tests.", "With spin–orbit coupling a gap in r²SCAN+rVV10 is usually too narrow, so it needn't be nearer the real one than the gap without."], "structure": {"cell": {"a": 5.896, "c": 5.618}, "sites": [["Hf", "1a", 0, 0, 0], ["W", "2d", "1/3", "2/3", 0.3063], ["O", "2d", "1/3", "2/3", 0.6127], ["O", "6i", 0.1665, 0.8335, 0.2066]], "relaxed_in": "r²SCAN+rVV10", "starting_structure": "a calculated one from the Open Quantum Materials Database"}, "values": {"sites": {"Hf": {"Vzz_1e21_V_per_m2": 4.91, "asymmetry": 0.0, "isotope": "177Hf", "quadrupole_coupling_size_MHz": 400, "highest_NQR_line_MHz": 85.7}, "W": {"Vzz_1e21_V_per_m2": 4.46, "asymmetry": 0.0}, "O1": {"Vzz_1e21_V_per_m2": -0.33, "asymmetry": 0.0, "Vzz_axis": "along c (towards a neighbouring W)", "isotope": "17O", "quadrupole_coupling_size_MHz": 0.204, "highest_NQR_line_MHz": 0.061}, "O2": {"Vzz_1e21_V_per_m2": 3.44, "asymmetry": 0.34, "Vzz_axis": "towards a neighbouring W", "isotope": "17O", "quadrupole_coupling_size_MHz": 2.13, "highest_NQR_line_MHz": 0.625}}}, "ground_state": {"method": "r²SCAN+rVV10", "program": "dft", "energy_above_hull_meV_per_atom": 77, "magnetic_order": "none"}, "notes_on_the_results": {"notes": ["By Löwdin's projections, O1's p orbital along the axis of Vzz holds 1.55 electrons, and the two across it 1.59 each on average; O2's p orbital along the axis of Vzz holds 1.56 electrons, and the two across it 1.67 each on average. These counts move charge from anions to cations, so they compare only between sites with like neighbours, and to about 0.03 electron. In our tests an imbalance of under 0.2 electron followed the gradient poorly."]}, "run_times": {"this_property": ["r²SCAN+rVV10 single point with electric field gradients (11 atoms, 336 k-points): 11 s on 4 vCPUs (AMD EPYC).", "r²SCAN+rVV10 single point (11 atoms, 336 k-points): 19 s on 4 vCPUs (AMD EPYC).", "Together these used 2.0 vCPU-minutes."]}}